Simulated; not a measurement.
{"series": "Ions by the loss of Me from TiCpₙMe2, in the gas", "what_changes": "the number of Cp ligands, n", "about": "These values are gathered from the members' own records, and the series may have further members that aren't given here. A pair of members is compared in the methods that have both. The methods disagree on it if two put it in opposite orders, each by more than any stated margin, and it's otherwise too close to tell if one is within that margin. Signs are counted likewise. A percentage is null where the mean size is within the margin. Agreement between methods doesn't show that they're right.", "quantities": [{"quantity": "the threshold at 0 K of dissociative attachment, with the electron on what is lost, in eV", "methods_and_checks": ["A threshold is the least energy that an electron has to bring for the parts at rest, with no barrier or resonance calculated, and a negative one means that the step gives out energy. Single points in PySCF, in a triple-zeta basis with diffuse functions (quadruple zeta for CCSD(T)), on ωB97X-D3(BJ) structures, with a shared spin–orbit shift and, unless the value is vertical, zero-point energy. A member may never have been made. Each ion has the lowest form that any start reached. Other isomers weren't searched for, and may lie lower. Thresholds of attachment aren't checked against measurements."], "members": [{"member": "e⁻ + TiMe2 → TiMe + CH3⁻", "ωB97M-V": 2.66, "PBE0-D3(BJ)": 2.67, "r²SCAN-D4": 2.67, "B2GP-PLYP-D3(BJ)": 2.71, "CCSD(T)": 2.75}, {"member": "e⁻ + TiCpMe2 → TiCpMe + CH3⁻", "ωB97M-V": 2.44, "PBE0-D3(BJ)": 2.5, "r²SCAN-D4": 2.56, "B2GP-PLYP-D3(BJ)": 2.52, "CCSD(T)": 2.54}, {"member": "e⁻ + TiCp2Me2 → TiCp2Me + CH3⁻", "ωB97M-V": 1.59, "PBE0-D3(BJ)": 1.71, "r²SCAN-D4": 1.81, "B2GP-PLYP-D3(BJ)": 2.01}], "agreement": {"margin": 0.05, "all methods": {"on_each_member's_sign": {"agree": 3, "disagree": 0}, "on_each_pair's_order": {"agree": 3, "disagree": 0}}, "PBE0-D3(BJ) against ωB97M-V": {"on_each_member's_sign": {"agree": 3, "disagree": 0}, "on_each_pair's_order": {"agree": 3, "disagree": 0}, "mean_difference": 0.0633, "mean_absolute_difference_as_percent_of_the_mean_size": 2.8, "mean_absolute_difference_in_changes_between_members_as_percent_of_their_mean_size": 10.3}, "r²SCAN-D4 against ωB97M-V": {"on_each_member's_sign": {"agree": 3, "disagree": 0}, "on_each_pair's_order": {"agree": 3, "disagree": 0}, "mean_difference": 0.117, "mean_absolute_difference_as_percent_of_the_mean_size": 5.2, "mean_absolute_difference_in_changes_between_members_as_percent_of_their_mean_size": 19.6}, "B2GP-PLYP-D3(BJ) against ωB97M-V": {"on_each_member's_sign": {"agree": 3, "disagree": 0}, "on_each_pair's_order": {"agree": 3, "disagree": 0}, "mean_difference": 0.183, "mean_absolute_difference_as_percent_of_the_mean_size": 8.2, "mean_absolute_difference_in_changes_between_members_as_percent_of_their_mean_size": 34.6}, "CCSD(T) against ωB97M-V": {"on_each_member's_sign": {"agree": 2, "disagree": 0}, "on_each_pair's_order": {"agree": 1, "disagree": 0}, "mean_difference": 0.095, "mean_absolute_difference_as_percent_of_the_mean_size": 3.7, "mean_absolute_difference_in_changes_between_members_as_percent_of_their_mean_size": 4.5}}}, {"quantity": "the threshold at 0 K of dissociative ionisation, in eV", "methods_and_checks": ["A threshold is the least energy that an electron has to bring for the parts at rest, with no barrier or resonance calculated, and a negative one means that the step gives out energy. Single points in PySCF, in a triple-zeta basis with diffuse functions (quadruple zeta for CCSD(T)), on ωB97X-D3(BJ) structures, with a shared spin–orbit shift and, unless the value is vertical, zero-point energy. A member may never have been made. Each ion has the lowest form that any start reached. Other isomers weren't searched for, and may lie lower. The check that follows covers only the members that are marked as within it. On 16 measured thresholds of dissociative ionisation (of halomethanes, three hydrides and three carbonyls), ωB97M-V is off by a mean of 0.25 eV (2.1%), which passes the limit of 3% that was set beforehand, as do its trends."], "members": [{"member": "e⁻ + TiMe2 → TiMe⁺ + CH3 + 2 e⁻", "ωB97M-V": 8.98, "PBE0-D3(BJ)": 9.05, "r²SCAN-D4": 9.13, "B2GP-PLYP-D3(BJ)": 8.97, "CCSD(T)": 9.19}, {"member": "e⁻ + TiCpMe2 → TiCpMe⁺ + CH3 + 2 e⁻", "ωB97M-V": 8.7, "PBE0-D3(BJ)": 8.58, "r²SCAN-D4": 8.54, "B2GP-PLYP-D3(BJ)": 8.67, "CCSD(T)": 8.86}, {"member": "e⁻ + TiCp2Me2 → TiCp2Me⁺ + CH3 + 2 e⁻", "ωB97M-V": 8.02, "PBE0-D3(BJ)": 7.89, "r²SCAN-D4": 7.85, "B2GP-PLYP-D3(BJ)": 7.92}], "agreement": {"margin": 0.05, "all methods": {"on_each_member's_sign": {"agree": 3, "disagree": 0}, "on_each_pair's_order": {"agree": 3, "disagree": 0}}, "PBE0-D3(BJ) against ωB97M-V": {"on_each_member's_sign": {"agree": 3, "disagree": 0}, "on_each_pair's_order": {"agree": 3, "disagree": 0}, "mean_difference": -0.06, "mean_absolute_difference_as_percent_of_the_mean_size": 1.2, "mean_absolute_difference_in_changes_between_members_as_percent_of_their_mean_size": 20.8}, "r²SCAN-D4 against ωB97M-V": {"on_each_member's_sign": {"agree": 3, "disagree": 0}, "on_each_pair's_order": {"agree": 3, "disagree": 0}, "mean_difference": -0.06, "mean_absolute_difference_as_percent_of_the_mean_size": 1.9, "mean_absolute_difference_in_changes_between_members_as_percent_of_their_mean_size": 33.3}, "B2GP-PLYP-D3(BJ) against ωB97M-V": {"on_each_member's_sign": {"agree": 3, "disagree": 0}, "on_each_pair's_order": {"agree": 3, "disagree": 0}, "mean_difference": -0.0467, "mean_absolute_difference_as_percent_of_the_mean_size": 0.5, "mean_absolute_difference_in_changes_between_members_as_percent_of_their_mean_size": 9.4}, "CCSD(T) against ωB97M-V": {"on_each_member's_sign": {"agree": 2, "disagree": 0}, "on_each_pair's_order": {"agree": 1, "disagree": 0}, "mean_difference": 0.185, "mean_absolute_difference_as_percent_of_the_mean_size": 2.1, "mean_absolute_difference_in_changes_between_members_as_percent_of_their_mean_size": 17.9}}}, {"quantity": "the threshold at 0 K of dissociative attachment, with the electron on what remains, in eV", "methods_and_checks": ["A threshold is the least energy that an electron has to bring for the parts at rest, with no barrier or resonance calculated, and a negative one means that the step gives out energy. Single points in PySCF, in a triple-zeta basis with diffuse functions (quadruple zeta for CCSD(T)), on ωB97X-D3(BJ) structures, with a shared spin–orbit shift and, unless the value is vertical, zero-point energy. A member may never have been made. Each ion has the lowest form that any start reached. Other isomers weren't searched for, and may lie lower. Thresholds of attachment aren't checked against measurements."], "members": [{"member": "e⁻ + TiMe2 → TiMe⁻ + CH3", "ωB97M-V": 1.97, "PBE0-D3(BJ)": 2.01, "r²SCAN-D4": 2.0, "B2GP-PLYP-D3(BJ)": 1.96, "CCSD(T)": 1.91}, {"member": "e⁻ + TiCpMe2 → TiCpMe⁻ + CH3", "note": "The doublet of TiCpMe⁻ lies too close to its quartet to be sure of its spin.", "ωB97M-V": 2.35, "PBE0-D3(BJ)": 2.1, "r²SCAN-D4": 1.97, "B2GP-PLYP-D3(BJ)": 2.26, "CCSD(T)": 2.34}, {"member": "e⁻ + TiCp2Me2 → TiCp2Me⁻ + CH3", "ωB97M-V": 1.27, "PBE0-D3(BJ)": 1.28, "r²SCAN-D4": 1.28, "B2GP-PLYP-D3(BJ)": 1.77}], "agreement": {"margin": 0.05, "all methods": {"on_each_member's_sign": {"agree": 3, "disagree": 0}, "on_each_pair's_order": {"agree": 2, "disagree": 0, "too_close_to_tell": 1}}, "PBE0-D3(BJ) against ωB97M-V": {"on_each_member's_sign": {"agree": 3, "disagree": 0}, "on_each_pair's_order": {"agree": 3, "disagree": 0}, "mean_difference": -0.0667, "mean_absolute_difference_as_percent_of_the_mean_size": 5.4, "mean_absolute_difference_in_changes_between_members_as_percent_of_their_mean_size": 26.9}, "r²SCAN-D4 against ωB97M-V": {"on_each_member's_sign": {"agree": 3, "disagree": 0}, "on_each_pair's_order": {"agree": 2, "disagree": 0, "too_close_to_tell": 1}, "mean_difference": -0.113, "mean_absolute_difference_as_percent_of_the_mean_size": 7.5, "mean_absolute_difference_in_changes_between_members_as_percent_of_their_mean_size": 38.0}, "B2GP-PLYP-D3(BJ) against ωB97M-V": {"on_each_member's_sign": {"agree": 3, "disagree": 0}, "on_each_pair's_order": {"agree": 3, "disagree": 0}, "mean_difference": 0.133, "mean_absolute_difference_as_percent_of_the_mean_size": 10.7, "mean_absolute_difference_in_changes_between_members_as_percent_of_their_mean_size": 54.6}, "CCSD(T) against ωB97M-V": {"on_each_member's_sign": {"agree": 2, "disagree": 0}, "on_each_pair's_order": {"agree": 1, "disagree": 0}, "mean_difference": -0.035, "mean_absolute_difference_as_percent_of_the_mean_size": 1.6, "mean_absolute_difference_in_changes_between_members_as_percent_of_their_mean_size": 13.2}}}]}